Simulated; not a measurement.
{"formula": "NaCuNpSe3", "space_group": "Cmcm", "property": "band gap", "method": {"name": "HSE06, without phonons or spin–orbit coupling", "program": "dft", "known_error": "We have no test on such magnets, and in our tests on four magnetic dioxides of actinides HSE06 missed the measured gap by 0.3 eV on average."}, "notes": ["Whether the gap is direct is judged in the zone of the magnetic cell, which is twice as large as the crystal's primitive cell and folds its bands.", "Spin–orbit coupling, which is left out, splits a partly filled f shell, and may change this gap markedly.", "The remaining notes are on the crystal's structure and ground state.", "A partly filled 5f shell has several states in r²SCAN, and a calculation can end in one that is up to 0.1 eV per atom above the lowest, with another gap and another ranking of the magnetic orders.", "The ground state's moments on neptunium are the spins alone, without the orbital moments that spin–orbit coupling brings. The real moments on neptunium, and their order, may be quite different, or they may vanish.", "r²SCAN puts the filled 5f levels of neptunium too high and the empty ones too low, so the real gap may be much wider than r²SCAN's.", "r²SCAN can choose the wrong magnetic order, or give one to a crystal that really has none."], "caution": "The crystal's structure or ground state is in some doubt; see the notes after the results.", "structure": {"cell": {"a": 4.065, "b": 13.426, "c": 10.684}, "sites": [["Na", "4c", 0, 0.2467, 0.25], ["Cu", "4c", 0, 0.5266, 0.25], ["Np", "4a", 0, 0, 0], ["Se", "4c", 0, 0.9211, 0.25], ["Se", "8f", 0, 0.3646, 0.5709]], "relaxed_in": "r²SCAN", "starting_structure": "a calculated one from the Alexandria database"}, "values": {"band_gap_eV": 1.76, "gap_type": "indirect", "least_direct_gap_eV": 1.8, "band_gap_with_spin_orbit_eV": null}, "ground_state": {"method": "r²SCAN", "program": "dft", "energy_above_hull_meV_per_atom": 0, "band_gap_eV": 0.89, "band_gap_with_spin_orbit_eV": 0.72, "magnetic_order": "antiferromagnetic"}, "notes_on_the_results": {"notes": ["HSE06 with spin–orbit coupling isn't set up here for magnets. The change that the coupling makes in r²SCAN would leave a gap of 1.59 eV, but what it does to this partly filled shell there needn't hold in HSE06.", "The remaining notes are on the crystal's structure and ground state.", "The ground state's band edges weren't searched for again with spin–orbit coupling, so its gap with that may be too wide."]}, "run_times": {"this_property": ["HSE06 single point with band energies, 2 runs (24 atoms, 12 k-points, bands at 5 k-points, spin-polarised): 17 to 29 min each on 32 vCPUs (Intel Xeon).", "PBEsol+U single point, 2 runs (24 atoms, 6 k-points, spin-polarised): 66 s to 2.2 min each on 4 vCPUs (Intel Xeon).", "PBEsol+U search for the lowest filling of the orbitals (24 atoms, 6 k-points, spin-polarised, light settings): 11 min on 4 vCPUs (Intel Xeon).", "Together these used 26 vCPU-hours."]}}